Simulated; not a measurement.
{"material": "amorphous Si₈₀Mg₁₅B₅ oxynitride with 18% N", "family": "silicate glasses and oxynitrides", "design": {"base": "Si", "second": "B", "second_percent": 5, "third": "Mg", "third_percent": 15, "fourth": null, "fourth_percent": 0, "nitrogen": 18}, "nominal_atomic_percent": {"B": 1.87, "Mg": 5.61, "N": 11.27, "O": 51.34, "Si": 29.91}, "method": "One cell of this glass, which learned potentials quenched from the melt and DFT then relaxed. One cell's values scatter about the glass's. Springs kept the hot anions from pairing. So fast a quench leaves more disorder than a real glass has, and the composition may really crystallise or unmix. VASP then calculated the cells in r²SCAN+rVV10 at one k-point, without spin. A cell counts as relaxed if no force is over 0.15 eV/Å. A learned potential proposes how the ions follow a strain or a field, and directions in which it slides are pinned. That can leave one cell's modulus a fifth too high. The moduli are Voigt's averages, an upper bound. Neighbours are counted within 1.32 times the cation's usual distance to its three nearest anions, and their means are over the cations. The mean bond length averages each kind of bond's median. The formation energy is from the elements' crystals and molecules, whose runs had their own cutoff and k-meshes, with no correction. The electrons' responses are plain r²SCAN's. The spectrum is of independent electrons on a finer mesh, with the empty bands raised by HSE06's shift. Tauc's line is fitted where α is 30,000 to 200,000 per cm, and no gap is given where it ends well below the cells' lowest transitions. The index is at 633 nm, from ε∞ in a finite field, with that spectrum's dispersion.", "check_against_measurements": {"summary": "Against measurements on dense films and bulk glasses of oxides and oxynitrides, this method's mean error, and its root-mean-square error in a change, were: density 1% low and 5% (45 cases); Young's modulus 18% low and 21% (29 cases); index 1% high and 3% (34 cases); dielectric constant κ 3% low and 37% (76 cases); Tauc gap 13% low and 23% (31 cases, and 1 with no value). Over amorphous materials of all sorts, they were 1% high and 2% for 50 bond lengths, and 1% high and 13% for 53 coordination numbers. No formation energy or thermal conductivity was compared.", "properties": {"density": {"bar": "met", "least_change_taken_as_resolved": "12%"}, "Young's modulus": {"bar": "missed, with an error in a change of 21% (23% among films), against a bar of 11% and 64% for predicting no change", "least_change_taken_as_resolved": "26%"}, "refractive index": {"bar": "missed, with an error in a change of 4.1% among films, against a bar of 3.5% and 19% for predicting no change", "least_change_taken_as_resolved": "7%"}, "dielectric constant κ": {"bar": "missed, with an error in a change of 37% (45% among films), against a bar of 15% and 90% for predicting no change", "least_change_taken_as_resolved": "45%"}, "Tauc gap": {"bar": "missed, with an error in a change of 23%, against a bar of 9% and 39% for predicting no change", "least_change_taken_as_resolved": "26%"}, "mean bond length": {"bar": "missed, with an error in a change of 2.7% among films, against a bar of 2% and 22% for predicting no change", "least_change_taken_as_resolved": "4%"}, "mean coordination number": {"bar": "missed, with an error in a change of 13% (15% among films), against a bar of 10% and 69% for predicting no change", "least_change_taken_as_resolved": "17%"}}}, "atoms_in_the_cell": {"B": 2, "Mg": 6, "N": 12, "O": 53, "Si": 31}, "density_g_per_cm3": 2.646, "youngs_modulus_gpa": 112.548, "mean_coordination": 4.128, "mean_bond_length_angstrom": 1.72, "formation_energy_ev_per_atom": -2.521, "static_dielectric_constant": 5.728, "refractive_index": 1.632, "tauc_gap_ev": 5.471, "bulk_modulus_gpa": 61.7, "shear_modulus_gpa": 47.053, "electronic_dielectric_constant": 2.62, "hse06_gap_between_levels_at_gamma_ev": 4.424, "failures": [], "structure_from_the_learned_potential": {"cubic_cell_side_angstrom": 10.912, "positions_angstrom": {"B": [[2.973, 3.784, 4.071], [10.593, 3.498, 6.869]], "Mg": [[10.466, 5.413, 2.822], [7.896, 0.626, 7.271], [4.414, 4.512, 9.478], [4.837, 2.108, 5.126], [0.064, 7.244, 5.417], [2.476, 2.327, 7.004]], "N": [[7.591, 3.69, 10.276], [7.794, 6.143, 0.1], [2.754, 4.325, 8.147], [1.175, 4.797, 1.367], [0.097, 4.654, 7.552], [0.521, 3.422, 9.933], [3.784, 4.134, 0.508], [7.202, 0.828, 9.411], [10.851, 7.135, 1.577], [3.253, 5.015, 3.333], [1.055, 6.231, 9.748], [3.229, 3.599, 5.468]], "O": [[1.011, 10.624, 6.035], [8.693, 5.718, 8.482], [0.493, 2.377, 6.733], [5.806, 2.831, 3.468], [0.251, 0.364, 10.383], [5.212, 7.671, 7.548], [8.144, 2.486, 4.076], [1.354, 9.358, 2.03], [10.717, 2.773, 4.075], [6.509, 0.951, 5.813], [0.812, 5.816, 4.283], [10.794, 7.263, 7.503], [9.56, 0.97, 5.915], [5.612, 9.486, 5.64], [2.211, 8.291, 8.096], [7.138, 4.231, 2.022], [4.29, 1.589, 1.577], [2.651, 1.788, 10.485], [3.863, 8.932, 1.701], [5.563, 0.346, 3.431], [2.741, 7.55, 3.541], [6.15, 5.583, 8.802], [10.024, 10.862, 8.052], [0.126, 8.492, 4.106], [5.163, 2.501, 10.072], [7.032, 9.673, 7.918], [9.656, 4.189, 1.154], [2.391, 2.819, 3.263], [8.167, 7.426, 4.101], [1.191, 0.646, 3.707], [1.529, 0.916, 8.174], [9.412, 6.103, 5.888], [2.601, 10.248, 9.926], [6.614, 8.773, 10.351], [2.768, 6.587, 1.004], [0.177, 8.808, 9.579], [6.709, 4.886, 4.73], [8.843, 9.772, 10.076], [3.839, 8.062, 10.026], [5.352, 6.892, 0.772], [4.895, 5.129, 6.812], [3.037, 9.924, 4.128], [9.369, 3.446, 6.248], [8.772, 4.976, 3.762], [3.231, 1.022, 5.674], [7.654, 9.96, 4.078], [7.152, 6.592, 6.34], [7.147, 8.292, 1.932], [2.737, 6.238, 5.858], [0.448, 2.223, 1.591], [4.367, 9.924, 8.048], [6.786, 1.65, 1.131], [9.441, 9.272, 2.341]], "Si": [[10.284, 10.199, 9.566], [0.131, 0.71, 6.969], [7.324, 10.053, 9.576], [8.104, 4.549, 0.813], [3.276, 9.158, 8.98], [7.986, 6.006, 4.931], [3.308, 4.879, 6.584], [1.731, 0.694, 9.774], [2.701, 9.002, 2.858], [0.885, 7.63, 8.766], [9.443, 2.358, 5.0], [6.36, 10.644, 4.738], [5.703, 1.608, 2.373], [1.183, 4.566, 8.941], [8.143, 8.722, 3.138], [7.33, 3.874, 3.608], [0.992, 6.353, 0.594], [5.919, 6.263, 7.255], [3.911, 2.488, 0.286], [2.151, 0.101, 4.913], [0.942, 2.1, 3.122], [2.877, 4.917, 1.643], [0.244, 3.54, 0.623], [6.842, 7.544, 0.55], [5.58, 9.209, 7.228], [6.772, 2.104, 10.419], [9.862, 5.875, 7.412], [3.978, 7.708, 0.666], [2.376, 6.177, 4.241], [7.575, 5.264, 9.544], [10.903, 8.551, 2.518]]}}, "structure_relaxed_by_dft": {"cubic_cell_side_angstrom": 10.883, "positions_angstrom": {"B": [[2.968, 3.768, 4.071], [10.562, 3.482, 6.857]], "Mg": [[10.448, 5.402, 2.821], [7.877, 0.62, 7.257], [4.412, 4.499, 9.448], [4.822, 2.088, 5.125], [0.011, 7.284, 5.38], [2.474, 2.306, 7.011]], "N": [[7.575, 3.687, 10.247], [7.792, 6.137, 0.108], [2.746, 4.301, 8.137], [1.168, 4.782, 1.362], [0.098, 4.642, 7.528], [0.501, 3.401, 9.904], [3.786, 4.126, 0.515], [7.168, 0.823, 9.367], [10.83, 7.131, 1.572], [3.231, 5.001, 3.336], [1.049, 6.216, 9.713], [3.231, 3.576, 5.464]], "O": [[1.003, 10.556, 6.036], [8.677, 5.719, 8.458], [0.494, 2.361, 6.732], [5.776, 2.818, 3.459], [0.239, 0.359, 10.38], [5.167, 7.642, 7.512], [8.112, 2.472, 4.057], [1.379, 9.346, 1.98], [10.693, 2.775, 4.068], [6.485, 0.95, 5.808], [0.8, 5.843, 4.287], [10.769, 7.254, 7.463], [9.539, 0.955, 5.891], [5.589, 9.454, 5.612], [2.201, 8.288, 8.062], [7.092, 4.229, 2.011], [4.274, 1.567, 1.562], [2.645, 1.793, 10.444], [3.888, 8.914, 1.685], [5.557, 0.328, 3.411], [2.75, 7.54, 3.524], [6.139, 5.596, 8.793], [9.973, 10.833, 8.039], [0.161, 8.538, 4.075], [5.153, 2.506, 10.027], [7.018, 9.626, 7.886], [9.626, 4.167, 1.175], [2.388, 2.801, 3.258], [8.192, 7.419, 4.08], [1.167, 0.63, 3.717], [1.514, 0.885, 8.163], [9.384, 6.082, 5.863], [2.596, 10.213, 9.926], [6.572, 8.743, 10.319], [2.76, 6.572, 1.005], [0.163, 8.783, 9.554], [6.675, 4.886, 4.709], [8.8, 9.748, 10.071], [3.828, 8.021, 9.988], [5.347, 6.853, 0.776], [4.904, 5.071, 6.826], [3.048, 9.91, 4.101], [9.33, 3.429, 6.237], [8.744, 4.958, 3.744], [3.217, 1.001, 5.679], [7.66, 9.947, 4.087], [7.127, 6.593, 6.311], [7.121, 8.288, 1.936], [2.763, 6.22, 5.854], [0.449, 2.201, 1.587], [4.368, 9.911, 8.038], [6.774, 1.645, 1.122], [9.424, 9.287, 2.312]], "Si": [[10.239, 10.172, 9.556], [0.129, 0.692, 6.959], [7.287, 10.021, 9.546], [8.08, 4.54, 0.817], [3.27, 9.137, 8.958], [7.962, 5.998, 4.908], [3.31, 4.851, 6.578], [1.719, 0.684, 9.767], [2.713, 8.986, 2.832], [0.881, 7.615, 8.734], [9.413, 2.346, 4.981], [6.347, 10.615, 4.725], [5.686, 1.593, 2.359], [1.176, 4.547, 8.922], [8.138, 8.724, 3.123], [7.294, 3.86, 3.593], [0.99, 6.34, 0.587], [5.901, 6.243, 7.235], [3.905, 2.483, 0.279], [2.138, 0.076, 4.915], [0.941, 2.083, 3.118], [2.871, 4.901, 1.649], [0.234, 3.52, 0.624], [6.829, 7.526, 0.555], [5.56, 9.177, 7.201], [6.759, 2.102, 10.38], [9.843, 5.863, 7.383], [3.981, 7.68, 0.659], [2.375, 6.178, 4.245], [7.565, 5.264, 9.522], [0.004, 8.561, 2.484]]}}, "run_times": ["melt and quench on the learned potential PET-MAD-S 1.6 (with VASP's single points, to correct its pressure), 6 runs (99 to 104 atoms): 6,287 to 7,248 s each on 4 vCPUs (AMD EPYC).", "r²SCAN+rVV10 relaxation in VASP, 6 runs (99 to 104 atoms): 215 to 470 s each on 16 vCPUs (AMD EPYC, Intel Xeon).", "r²SCAN response to a field in VASP, 4 runs (99 to 104 atoms): 631 to 1,389 s each on 16 vCPUs (AMD EPYC, Intel Xeon).", "r²SCAN+rVV10 force constants in VASP, 4 runs (99 to 104 atoms): 561 to 647 s each on 16 vCPUs (AMD EPYC, Intel Xeon).", "r²SCAN+rVV10 elastic constants in VASP, 6 runs (99 to 104 atoms): 781 to 993 s each on 16 vCPUs (AMD EPYC).", "HSE06 levels in VASP, 4 runs (99 to 104 atoms): 117 to 209 s each on 16 vCPUs (AMD EPYC, Intel Xeon).", "r²SCAN optical spectrum in VASP, 4 runs (99 to 104 atoms): 510 to 813 s each on 16 vCPUs (AMD EPYC, Intel Xeon).", "r²SCAN response to a field in VASP (again, by damped steps, as the Born charges had missed their sum rule) (99 atoms): 3,323 s on 16 vCPUs (AMD EPYC)."]}